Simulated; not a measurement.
{"step": "Mo(C6H6)(CO)3* → Mo(cyclo[CCHCHCHCHCH])(CO)3* + H*", "covered_by": "H*, 20 in the cell, or 11.4 a nm²", "abbreviations": {"C6H6": "benzene, C6H6"}, "face": "Mo(110)", "about": "Part of a network of reactions for the thermal atomic layer deposition of Mo on itself. The slab was cut from the crystal at rev-vdW-DF2's lattice (a = 3.149 Å), and is 6.7 Å thick, with its lowest 50% of atoms held. In rev-vdW-DF2's tests of this slab with Cl, CO and an adatom, a finer k-mesh than the energies' moved an energy of adsorption by up to 0.03 eV (1.5%), a wider cell (where the site was the same) by 0.02 eV (0.8%), and more held layers by 0.02 eV (0.9%), where the percentages are of those energies' mean size. ", "method": "Plane-wave PAW DFT in our DFT code. rev-vdW-DF2 made the structures and vibrations, from starts that learned potentials proposed, and r²SCAN+rVV10, optB88-vdW and RPBE are single points on those structures. optB88-vdW is close kin to rev-vdW-DF2, so their agreement shows little. RPBE has no dispersion, so it binds large fragments too weakly, to the slab and to each other. A star marks what is adsorbed. Energies are electronic, with no zero-point energy unless they say so. PET-MAD ran with D3 dispersion. The slab is Mo100, with its lowest 50 atoms held, in a cell of 1.75 nm² by 25 Å, with a dipole correction. Its k-mesh is 2×2 shifted for structures and 3×3 for energies, which are extrapolated from a Gaussian smearing of 0.2 eV. Each energy had a search for lower electronic states. rev-vdW-DF2's also tested for a magnet, and the other methods have spin only where it found one. In a bond or a structure the slab's atoms are marked (s) and the layer's (l), and z is from the slab's highest atom under the layer alone. Atoms count as bonded within 1.22 times the sum of their covalent radii plus 0.1 Å, and hollows of different stacking aren't told apart. Wavenumbers are with the slab held still, so by the reduced mass the stretch of a bond to one of its atoms is too low, by up to about half where that atom is much the lighter. The layer is held still too, so the stretch of a heavy atom's bond to one of its light atoms can be several times too low. The layer's copies are spectators, and whatever the equation names is added to them. Every structure has that same count, which stay whole on the slab but are arranged anew, and its energy is taken against the layer alone, as its own search arranged it, which needn't be the lowest way. What is added can squeeze the spectators into the rest of a small cell, which can cost more than on a wide face at this coverage. Only a metal atom that is added, bare or in a complex, may bond to spectators, and not if one of its ligands is their like. Any other bond to one counts as another species, and so as another step. Whether such a layer would form, or last at a process's temperature, isn't tested here. Each reactant and product is at its lowest found, in a cell of its own with the whole layer. But Mo(C6H6)(CO)3* was sought by landing the free molecule, so a lower form may lie behind a barrier. A path may pass through such a form, and the values still count from the given one.", "the_layer_alone_in_rev-vdW-DF2": {"copies_by_their_bonds": {"H to 3 Mo": 20}}, "search": "The learned potential PET-MAD began 18 scans and 40 guesses with the bonds half made, tried tops in 64 further arrangements of the spectators, and refined the lowest. A further search put DFT's top on the clean face among the spectators. DFT tried only the lowest few paths, and a lower one may exist. Moves between sites, of the spectators too, are taken to be faster than the step.", "known_errors": ["Against 15 barriers of small molecules on Ru, Rh, Ir and NiAl, derived from measurements (three are those of functionals that match molecular beams, one of them RPBE), the mean absolute error was 0.41 eV (46% of the mean size) in rev-vdW-DF2, 0.50 (55%) in r²SCAN+rVV10, 0.35 (39%) in optB88-vdW and 0.16 (18%) in RPBE. On average rev-vdW-DF2 put the 7 from the gas 0.56 eV (77%) too low, the 5 splittings on the surface 0.29 eV (31%) too low and the 3 recombinations 0.28 eV (22%) too high. In rev-vdW-DF2, 29 differences between them of over 0.2 eV (0.87 on average) were 58% off, and 86% had the right sign. So rev-vdW-DF2 missed our pass mark (0.2 eV and 25%, with differences under 50% off and 85% right in sign). RPBE met it. Trends between faces are barely tested. No measured case had a halogen, a precursor or a large ligand, or was on Mo or a silicide.", "In all 26 whole reactions that were checked against tabulated enthalpies (of metal halides, carbonyls and RuO₄), all four methods put the way from the gaseous precursor to the film too far uphill, by a mean 1.6 to 1.9 eV a molecule (47% to 57% of the mean size). Their spread doesn't show this error, and how it's shared among the steps is unknown.", "That check is of clean faces. Among spectators only two values were checked, water's binding among O on Ru and CO's barrier to burning among O on Rh (with 0.44 of a layer, against the measured 0.5), and the mean absolute error was 0.18 eV (20% of the mean size) in rev-vdW-DF2, 0.33 (37%) in r²SCAN+rVV10, 0.18 (21%) in optB88-vdW and 0.27 (30%) in RPBE. These are too few for a pass.", "A lower arrangement may exist. A fragment that is no step's reactant has seldom had such a start.", "Of 161 random states and tops on covered faces, a search twice as long from another seed found one lower by over 0.1 eV for 29 (18%), by 1.12 eV at most, and only a higher one for 25. It found one for 1 of the 2 that had none.", "In 14 random cases with no spin in the narrower cells, VASP's r²SCAN+rVV10 gave the saddles' heights over their two ends within 0.008 eV of this program's on average (1.0% of their mean size), and 0.04 eV at worst."], "outcome": "The top is a saddle that was converged on DFT's forces, with a negative curvature along its mode. DFT relaxations from its two sides gave the structures before and after it. Those could stop at 0.05 eV/Å, so either may be a shelf and no true minimum.", "top_above_the_reactants_eV": {"covered": {"rev-vdW-DF2": 2.34, "r²SCAN+rVV10": 2.58, "optB88-vdW": 2.39, "RPBE": 2.41, "range": "0.24 eV, 10% of their mean size (0.24 eV without RPBE)"}, "clean": {"rev-vdW-DF2": 1.15, "r²SCAN+rVV10": 1.29, "optB88-vdW": 1.22, "RPBE": 1.18}}, "top_above_the_free_molecule_eV": {"covered": {"rev-vdW-DF2": -2.19, "r²SCAN+rVV10": -2.51, "optB88-vdW": -1.84, "RPBE": 0.65, "range": "3.16 eV, 176% of their mean size (0.67 eV without RPBE)", "signs": "differ, but only by RPBE's"}, "clean": {"rev-vdW-DF2": -4.17, "r²SCAN+rVV10": -4.56, "optB88-vdW": -3.84, "RPBE": -1.49}}, "rise_of_the_top_from_the_clean_face_eV": {"rev-vdW-DF2": 1.98, "r²SCAN+rVV10": 2.05, "optB88-vdW": 2.01, "RPBE": 2.15, "range": "0.17 eV, 8% of their mean size (0.07 eV without RPBE)", "signs": "agree"}, "entrance": "PET-MAD pressed the molecule through the layer onto the slab and lifted it off in several ways, and DFT relaxed only the highest point of the lowest one or two, with the height of its centre held and springs that keep its bonds from stretching far, which can raise it. A point whose layer then moved by over 0.8 Å is passed over, so the easiest way in may be lower. It lay 3.3 Å from the slab, and at -0.46 eV against the free molecule in rev-vdW-DF2. So no clear barrier over the gas was seen, but the potential may hide one further in.", "rates": {"about": "By transition-state theory, at kT/h over the highest in free energy of the top and the two sides, with no tunnelling, diffusion or count of equivalent paths. Where two fragments meet, a constant is per site, and is to be multiplied by both coverages. The adsorbate's atoms vibrate harmonically on a rigid slab, with imaginary modes and those under 50 cm⁻¹ raised to that, which understates the entropy of what is loosely bound. They leave out the layer's own vibrations and the entropy of its arrangements. The products apart have no energy here, so no rise to them is counted.", "°C": [200, 300, 400], "forward": {"rev-vdW-DF2_zero_point_change_to_the_top_eV": -0.23, "rev-vdW-DF2_prefactor_over_the_top_at_300_°C_per_s": "5.8e+13", "log10_rate_constant_per_s": {"rev-vdW-DF2": [-8.8, -4.7, -1.9], "r²SCAN+rVV10": [-11.3, -6.8, -3.7], "optB88-vdW": [-9.4, -5.2, -2.3], "RPBE": [-9.5, -5.4, -2.4], "range": [2.5, 2.1, 1.8], "range_without_RPBE": [2.5, 2.1, 1.8]}}, "from_the_gas": {"about": "Of an ideal gas that is trapped at every collision, and then either leaves or takes this step, on 15 sites a nm². It assumes a free way to where the path begins, which may be a ready hole in the layer, so the real chance may be orders of magnitude lower.", "collisions_per_site_and_s_at_10_Pa": [5000.0, 4600.0, 4200.0], "log10_chance_per_collision_if_the_way_in_is_free": {"rev-vdW-DF2": [0.0, 0.0, 0.0], "r²SCAN+rVV10": [0.0, 0.0, 0.0], "optB88-vdW": [0.0, 0.0, 0.0], "RPBE": [-11.5, -10.6, -9.9], "range": [11.5, 10.6, 9.9], "range_without_RPBE": [0.0, 0.0, 0.0]}}}, "in_rev-vdW-DF2": {"apart": {"Mo(C6H6)(CO)3*": "Mo to 3 Mo; C to 3 Mo (×3); O to 2 Mo (×2); O to 1 Mo", "H*": "H to 3 Mo"}, "along_the_path": {"before": {"eV_against_the_top_on_the_structures_mesh": -1.02, "parting_C10–H11_Å": 1.12, "bonded": "Mo to 4 Mo; C to 2 Mo (×2); C to 3 Mo (×2); O to 1 Mo (×2)"}, "top": {"eV_against_the_top_on_the_structures_mesh": 0.0, "parting_C10–H11_Å": 1.7, "bonded": "Mo to 4 Mo; C to 2 Mo (×2); H to 1 Mo (×2); C to 3 Mo (×2); O to 1 Mo (×2)"}, "after": {"eV_against_the_top_on_the_structures_mesh": -0.58, "parting_C10–H11_Å": 2.34, "bonded": "Mo to 4 Mo; C to 2 Mo (×2); H to 1 Mo; H to 3 Mo; C to 3 Mo (×2); O to 1 Mo (×2)"}}, "at_the_top": {"bonds_to_the_slab_Å": {"Mo1–Mo(s)": [2.81, 2.83, 3.02, 3.13], "C8–Mo(s)": [2.25, 2.48], "H9–Mo(s)": [2.13], "C10–Mo(s)": [2.2, 2.26], "H11–Mo(s)": [1.79], "C16–Mo(s)": [2.16, 2.42, 2.57], "O17–Mo(s)": [2.12], "C18–Mo(s)": [2.23, 2.35, 2.36], "O19–Mo(s)": [2.09]}, "own_bonds_Å": {"Mo1–C2": 2.36, "Mo1–C4": 2.32, "C2–C4": 1.44, "Mo1–C6": 2.63, "C4–C6": 1.41, "C6–C8": 1.47, "C8–C10": 1.46, "C2–C12": 1.42, "C10–C12": 1.45, "Mo1–C14": 2.0, "C14–O15": 1.15, "Mo1–C16": 2.05, "C16–O17": 1.27, "Mo1–C18": 2.06, "C18–O19": 1.29}, "bader_charge_e": -2.19, "bader_charges_e": {"Mo1": 1.1, "C2": -0.14, "C4": -0.13, "C6": -0.11, "C8": -0.26, "C10": -0.37, "C12": -0.08, "C14": 0.88, "O15": -1.1, "C16": 0.11, "O17": -1.1, "C18": -0.01, "O19": -1.07}, "work_function_eV": {"the_layer_alone": 4.84, "with_it": 4.55}, "wavenumbers_cm-1": "952i 58 65 106 108 127 140 147 170 189 200 221 243 260 304 344 368 382 397 418 422 429 444 469 495 506 543 566 592 630 665 760 791 848 884 885 933 958 984 1034 1097 1130 1180 1234 1289 1314 1331 1367 1418 1448 1601 1979 2627 3050 3054 3100 3110", "to_the_nearest_spectators_Å": ["H11–H(l) 1.73", "H9–H(l) 2.16", "H9–H(l) 2.28"], "structure_Å": "Mo1 0.00 0.00 2.23; C2 1.74 -0.33 3.79; H3 1.74 0.42 4.58; C4 0.85 -1.46 3.82; H5 0.15 -1.60 4.65; C6 0.95 -2.39 2.78; H7 0.24 -3.23 2.77; C8 2.17 -2.53 1.98; H9 2.68 -3.53 2.09; C10 3.05 -1.36 1.89; H11 4.40 -2.37 1.63; C12 2.68 -0.25 2.74; H13 3.27 0.67 2.66; C14 -1.02 0.83 3.74; O15 -1.66 1.35 4.55; C16 0.12 1.98 1.71; O17 0.23 3.17 2.13; C18 -1.92 -0.50 1.68; O19 -3.03 -0.96 2.16; Mo(s) -0.85 -1.34 -0.09; Mo(s) -1.73 1.23 0.09; Mo(s) 1.81 -1.37 0.08; Mo(s) 0.97 1.22 -0.13; Mo(s) 2.71 -3.91 -0.01; Mo(s) 4.50 -1.36 0.16; Mo(s) 0.04 3.81 0.12; Mo(s) -3.55 -1.27 0.16; H(l) 6.00 -2.10 1.05; H(l) 3.98 -4.88 1.03; H(l) 1.25 -4.92 0.97"}}, "notes": ["The two faces' tops are bound in unlike ways, so their difference includes a change of path."], "doubts": ["Some of these results are doubtful; see the notes after them."], "notes_on_the_results": {"doubts": ["On PET-MAD 14 of 112 starts of Mo(C6H6)(CO)3* on the clean face broke up, so it may split as it lands. Its state is only the lowest that stayed whole."]}, "run_times": ["a search for a fragment's layers with the learned potential PET-MAD (142 atoms): 2,122 s on 16 vCPUs (AMD EPYC).", "anneals by molecular dynamics, and relaxations with a learned potential, and not DFT (120 atoms): 104 s on one shared H100.", "relaxations with a learned potential, and not DFT (120 atoms): 1 s on one shared H100.", "rev-vdW-DF2 relaxation of a slab in our DFT code, 4 runs (120 atoms): 72 to 83 s each on 16 vCPUs (AMD EPYC).", "rev-vdW-DF2 single point on a slab in our DFT code, with a search for lower electronic states, 4 runs (120 to 139 atoms): 46 to 657 s each on 16 vCPUs (AMD EPYC).", "a search for a fragment's poses with the learned potential PET-MAD (119 atoms): 2,247 s on 16 vCPUs (AMD EPYC).", "a search for a step's saddles with the learned potential PET-MAD, 3 runs (119 to 139 atoms): 1,201 to 2,953 s each on 16 vCPUs (AMD EPYC, Intel Xeon).", "a search for a fragment's poses among spectators with the learned potential PET-MAD (139 atoms): 1,148 s on 16 vCPUs (Intel Xeon).", "rev-vdW-DF2 search for a saddle and its ends in our DFT code, with the learned potential PET-MAD choosing the steps, 2 runs (139 atoms): 1,049 to 5,341 s each on 16 vCPUs (AMD EPYC, Intel Xeon).", "r²SCAN+rVV10 single point on a slab in our DFT code, with a search for lower electronic states, 2 runs (120 to 139 atoms): 276 to 448 s each on 16 vCPUs (AMD EPYC).", "optB88-vdW single point on a slab in our DFT code, with a search for lower electronic states, 2 runs (120 to 139 atoms): 72 to 179 s each on 16 vCPUs (AMD EPYC, Intel Xeon).", "RPBE single point on a slab in our DFT code, with a search for lower electronic states, 2 runs (120 to 139 atoms): 81 to 107 s each on 16 vCPUs (AMD EPYC).", "rev-vdW-DF2 force constants of an adsorbate by finite differences in our DFT code, 4 runs (139 atoms): 1,149 to 1,806 s each on 16 vCPUs (AMD EPYC, Intel Xeon)."]}